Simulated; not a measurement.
{"formula": "Sr2P2S6", "space_group": "P2_1/c", "property": "point defect", "of": {"defect": "Sr vacancy"}, "method": {"name": "HSE06 supercell at one k-point, with the atoms held where r²SCAN left them after a search in PBEsol, and corrected for its size", "program": "VASP 6.6.1, with our DFT code for the band gap and the permittivities, and pydefect 0.10.1 for the correction", "known_error": "This sort of defect wasn't checked systematically, but donors' levels deeper than 0.1 eV were 0.3 eV from measured ones on average, and anion vacancies' 0.5 eV."}, "notes": ["Charges from +2 to −2 were calculated, in a supercell of 60 atoms whose images lie 10.2 Å apart. There, at one mean-value k-point, away from Γ, VASP relaxed twelve defect structures with PBEsol, and then, with r²SCAN, the best at each charge that the defect held. A relaxation stops, often at its first step in the second functional, once it is predicted to gain under 4 meV more in the first or 8 meV in the second, and that gain is counted. One that runs out of steps may have up to 50 meV left. The size correction (after Kumagai and Oba) uses a static permittivity of 7.9 to 8.9 by axis.", "The remaining notes are on the crystal's structure and ground state.", "The gap in r²SCAN is typically 20 to 30% too narrow, by our tests."], "caution": "Some of these results are doubtful; see the notes after them.", "values": {"host_band_gap_eV": 4.27, "stable_charges": null, "transition_levels": [{"charges": "+1/-2", "above_valence_band_eV": null, "below_conduction_band_eV": null}]}, "structure": {"cell": {"a": 6.717, "b": 7.632, "c": 11.436, "beta": 124.27}, "sites": [["Sr", "4e", 0.2092, 0.1132, 0.2493], ["P", "4e", 0.1285, 0.6071, 0.0655], ["S", "4e", 0.0894, 0.2025, 0.9415], ["S", "4e", 0.2794, 0.688, 0.9633], ["S", "4e", 0.3602, 0.5037, 0.2589]], "relaxed_in": "r²SCAN", "starting_structure": "a calculated one from the Materials Project"}, "ground_state": {"method": "r²SCAN", "program": "our DFT code", "energy_above_hull_meV_per_atom": 0, "magnetic_order": "none"}, "notes_on_the_results": {"notes": ["VASP then ran HSE06 on four of the defect's structures and on the perfect cell, with the atoms held. Those are the states that were stable in r²SCAN or might become so, and the hybrid hasn't tested any other charge. The valence-band top is the perfect cell's highest level, moved by r²SCAN's step from its k-point to the true top, and the gap of 4.3 eV is HSE06's by our DFT code.", "As the Fermi level rises through the gap, the defect's charge seems to go from +1 to −2. (+1/−2) isn't settled: at a charge of −1, its hole might trap itself in so polar a crystal, and no distortion that would trap it was calculated. The charge of +1 may not be stable at all, since the state at a charge of −1 may lie lower.", "Counting from the valence-band top, the study from r²SCAN's energies, in the same gap, has (+1/−2) unsettled at 0.75 eV.", "At a charge of +1, with one unpaired electron and 58% of the atoms' spin on three S, its 8 nearest S (at first 3.06 to 3.21 Å away) move by up to 0.2 Å outwards and 0.1 Å inwards, and its 2 nearest P (at first 3.67 to 3.70 Å away) move about 0.15 Å inwards. At a charge of −2, its 8 nearest S (at first 3.06 to 3.21 Å away) move by up to 0.2 Å outwards, and its 2 nearest P (at first 3.67 to 3.70 Å away) move about 0.05 Å outwards.", "At a charge of +1 a carrier has a wide orbital, which in so small a cell gains up to 0.09 eV too much by exchange with itself, so it may be bound that much less.", "These further numbers aren't settled. By HSE06's own states, at +2, +1, 0 and −2, (+1/−2) lies 0.73 eV above the valence-band top. The energy of so spread a hole depends on the cell. At its one k-point, the perfect crystal's highest filled level lies 0.10 eV below the valence-band top, and the hole gains up to 0.09 eV by exchange with itself.", "The study in r²SCAN has these doubts, which the hybrid hasn't tested. Two or more of the vacancy's holes can bond the anions around it in many ways, and the search began from few of those. In our tests on cations' vacancies a wider one lowered some states by over 1 eV, and changed the stable charges of 25 of 38, mostly by adding a positive one low in the gap. So at the charges that hold that many holes the energy may be too high, and a stable charge or a level may be missing or wrong.", "HSE06 often makes so wide a gap too narrow, by a few tenths of an eV or, in the widest, by over 2 eV, so levels may lie further from one edge or both than is given, and one just inside the true gap may be missed."]}, "run_times": {"this_property": ["Our DFT code, r²SCAN single point (20 atoms, 24 k-points): 18 s on 4 vCPUs (Intel Xeon Platinum 8259CL).", "Our DFT code, HSE06 single point with band energies (20 atoms, 12 k-points, bands at 1 k-point): 78 s on 16 vCPUs (AMD EPYC).", "Our DFT code, r²SCAN single point with band energies (20 atoms, 36 k-points, bands at 4 k-points): 17 s on 4 vCPUs (AMD EPYC).", "Our DFT code, r²SCAN DFPT Γ-point phonons, permittivity and Born charges with their ground state (20 atoms, 24 k-points, further k-points of its own for the field's response): 48 s on 16 vCPUs (AMD EPYC).", "pydefect, finite-size charge corrections, 16 runs: 2 to 3 s each on 4 vCPUs (AMD EPYC), summing to 45 s.", "Its runs, timed or not, include those on the perfect crystal, and the semilocal search for the defect's structures."]}}